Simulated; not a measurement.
{"step": "HfH(NH2)* → Hf(NH2)* + H*", "face": "HfN(100)", "about": "Part of a network of reactions for the thermal atomic layer deposition of HfN on itself. The slab was cut from the crystal at rev-vdW-DF2's lattice (a = 4.529 Å), and is 6.9 Å thick, with its lowest 50% of atoms held and Hf and N outermost. In rev-vdW-DF2 it had the lowest surface energy of 6 endings with the film's own formula, of 6 low-index faces that aren't polar, each in its smallest cell. In rev-vdW-DF2's tests of this slab with Cl, CO and an adatom, a finer k-mesh than the energies' moved an energy of adsorption by up to 0.02 eV (1.1%), a wider cell (where the site was the same) by 0.01 eV (0.6%), and more held layers by 0.07 eV (3.0%), where the percentages are of those energies' mean size. Its low work function can bring the program's warning of density in the vacuum, but 7.5 Å more vacuum moved the energies of NH₃, NH₂ and Br by at most 0.001 eV (0.1% of their binding). Vibrations are taken on a rigid slab, so by the reduced mass the stretch of a bond to one of its N, other than H's, can be a quarter or more too low.", "method": "Plane-wave PAW DFT in our DFT code. rev-vdW-DF2 made the structures and vibrations, from starts that learned potentials proposed, and r²SCAN+rVV10, optB88-vdW and RPBE are single points on those structures. optB88-vdW is close kin to rev-vdW-DF2, so their agreement shows little, and RPBE has no dispersion, so it binds large fragments too weakly. A star marks what is adsorbed. Each fragment is alone in its cell on a clean face, where a film that grows is crowded and rough. Energies are electronic, with no zero-point energy unless they say so. The slab is Hf40N40, with its lowest 40 atoms held, in a cell of 1.03 nm² by 22.5 Å, with a dipole correction. Its k-mesh is 2×2 shifted for structures and 3×3 for energies, which are extrapolated from a Gaussian smearing of 0.2 eV. Each energy had a search for lower electronic states. rev-vdW-DF2's also tested for a magnet, and the other methods have spin only where it found one. Wavenumbers are with the slab held still, so by the reduced mass the stretch of a bond to one of its atoms is too low, by up to about half where that atom is much the lighter. Reactants and products are each at their lowest found, and apart, from runs that aren't among those timed here. Atoms count as bonded within 1.22 times the sum of their covalent radii plus 0.1 Å, and hollows of different stacking aren't told apart.", "search": "The learned potential PET-MAD began 18 scans and 40 guesses with the bonds half made, and refined the lowest, which it also tried at 24 other places. Another learned potential climbed from 32 copies of the lowest tops. DFT tried 1 of the lowest paths, and a lower one may exist. Moves between sites and conformers are taken to be faster than the step. One calculator jumped between all these structures, which is the likely cause of any warning on its trajectory's energy.", "known_errors": ["Against 15 barriers of small molecules on Ru, Rh, Ir and NiAl, derived from measurements (three are those of functionals that match molecular beams, one of them RPBE), the mean absolute error was 0.41 eV (46% of the mean size) in rev-vdW-DF2, 0.50 (55%) in r²SCAN+rVV10, 0.35 (39%) in optB88-vdW and 0.16 (18%) in RPBE. On average rev-vdW-DF2 put the 7 from the gas 0.56 eV (77%) too low, the 5 splittings on the surface 0.29 eV (31%) too low and the 3 recombinations 0.28 eV (22%) too high. In rev-vdW-DF2, 29 differences between them of over 0.2 eV (0.87 on average) were 58% off, and 86% had the right sign. So rev-vdW-DF2 missed our pass mark (0.2 eV and 25%, with differences under 50% off and 85% right in sign). RPBE met it. Trends between faces are barely tested. No measured case had a halogen, a precursor or a large ligand, or was on Mo or a silicide.", "In all 26 whole reactions that were checked against tabulated enthalpies (of metal halides, carbonyls and RuO₄), all four methods put the way from the gaseous precursor to the film too far uphill, by a mean 1.6 to 1.9 eV a molecule (47% to 57% of the mean size). Their spread doesn't show this error, and how it's shared among the steps is unknown.", "A random 162 steps were searched again on PET-MAD alone, about three times as hard and from another seed. In rev-vdW-DF2 its top was over 0.1 eV lower (about 14% of a typical barrier) in 24, and that much higher in 11. Only 10 of the lower ones were converged saddles that lead to the products, and those were at most 0.5 eV lower.", "As a test of the program alone, VASP made r²SCAN+rVV10 single points on the same structures for 1099 steps of smaller fragments without spin. Its barriers differed from our DFT code's by a mean 0.004 eV (0.6% of their mean size), and by at most 0.03."], "outcome": "The top is a saddle that was converged on DFT's forces, with a negative curvature along its mode. DFT relaxations from its two sides gave the structures before and after it. Those could stop at 0.05 eV/Å, so either may be a shelf and no true minimum.", "top_above_the_reactants_eV": {"rev-vdW-DF2": 1.29, "r²SCAN+rVV10": 1.25, "optB88-vdW": 1.27, "RPBE": 1.27, "range": "0.04 eV, 3% of their mean size (0.04 eV without RPBE)"}, "reaction_energy_eV": {"rev-vdW-DF2": 0.99, "r²SCAN+rVV10": 0.86, "optB88-vdW": 0.94, "RPBE": 0.88, "range": "0.13 eV, 14% of their mean size (0.13 eV without RPBE)", "signs": "agree"}, "rates": {"about": "By transition-state theory, at kT/h over the highest in free energy of the top and the two sides, with no tunnelling, diffusion or count of equivalent paths. Where two fragments meet, a constant is per site, and is to be multiplied by both coverages. The adsorbate's atoms vibrate harmonically on a rigid slab, with imaginary modes and those under 50 cm⁻¹ raised to that, which understates the entropy of what is loosely bound.", "°C": [200, 300, 400], "forward": {"rev-vdW-DF2_zero_point_change_to_the_top_eV": -0.06, "rev-vdW-DF2_prefactor_over_the_top_at_300_°C_per_s": "1.1e+13", "log10_rate_constant_per_s": {"rev-vdW-DF2": [-0.2, 2.2, 3.8], "r²SCAN+rVV10": [0.3, 2.6, 4.2], "optB88-vdW": [0.1, 2.4, 4.0], "RPBE": [0.1, 2.4, 4.0], "range": [0.5, 0.4, 0.4], "range_without_RPBE": [0.5, 0.4, 0.4]}}, "backward": {"rev-vdW-DF2_zero_point_change_to_the_top_eV": -0.02, "rev-vdW-DF2_prefactor_over_the_top_at_300_°C_per_s": "5.8e+12", "log10_rate_constant_per_s": {"rev-vdW-DF2": [9.8, 10.4, 10.7], "r²SCAN+rVV10": [8.8, 9.5, 10.0], "optB88-vdW": [9.5, 10.1, 10.5], "RPBE": [8.8, 9.5, 10.0], "range": [1.0, 0.9, 0.7], "range_without_RPBE": [1.0, 0.9, 0.7]}}}, "in_rev-vdW-DF2": {"apart": {"HfH(NH2)*": "Hf to 4 Hf and 1 N; H to 1 Hf; N to 1 Hf", "Hf(NH2)*": "Hf to 4 Hf and 1 N; N to 1 Hf", "H*": "H to 1 Hf"}, "along_the_path": {"before": {"eV_against_the_top_on_the_structures_mesh": -0.77, "parting_Hf1–H2_Å": 2.0, "bonded": "Hf to 4 Hf and 1 N; H to 1 Hf; N to 1 Hf"}, "top": {"eV_against_the_top_on_the_structures_mesh": 0.0, "parting_Hf1–H2_Å": 3.42, "bonded": "Hf to 4 Hf and 1 N; H to 1 Hf; N to 1 Hf"}, "after": {"eV_against_the_top_on_the_structures_mesh": -0.04, "parting_Hf1–H2_Å": 3.81, "bonded": "Hf to 4 Hf and 1 N; H to 2 Hf; N to 1 Hf"}}, "at_the_top": {"bonds_to_the_slab_Å": {"Hf1–N(s)": [2.08], "Hf1–Hf(s)": [3.04, 3.09, 3.11, 3.13], "H2–Hf(s)": [2.02], "N3–Hf(s)": [2.3]}, "own_bonds_Å": {"Hf1–N3": 2.15, "N3–H4": 1.03, "N3–H5": 1.03}, "bader_charge_e": -0.46, "bader_charges_e": {"Hf1": 0.77, "H2": -0.57, "N3": -1.34, "H4": 0.34, "H5": 0.35}, "work_function_eV": {"clean": 2.87, "with_it": 2.96}, "d_band_centre_of_the_bonded_atoms_when_clean_eV": 1.44, "moment_of_the_cell_μB": 0.38, "largest_move_of_a_slab_atom_Å": 0.24, "wavenumbers_cm-1": "305i 67 80 122 149 315 453 474 597 613 743 1144 1445 3292 3384", "structure_Å": "Hf1 0.00 0.00 2.05; H2 -3.35 0.60 1.69; N3 -1.06 -1.86 2.28; H4 -0.54 -2.62 2.73; H5 -2.00 -1.81 2.69; Hf(s) 0.92 2.11 -0.05; Hf(s) 2.00 -0.99 -0.01; Hf(s) -2.20 1.05 0.09; Hf(s) -1.11 -2.02 -0.01; N(s) -0.09 0.05 -0.03"}}, "run_times": ["a search for a fragment's poses with the learned potential PET-MAD (85 atoms): 211 s on 16 vCPUs (Intel Xeon).", "a search for a step's saddles with the learned potential PET-MAD (85 atoms): 692 s on 16 vCPUs (Intel Xeon).", "rev-vdW-DF2 search for a saddle and its ends in our DFT code, with the learned potential PET-MAD choosing the steps (85 atoms): 874 s on 16 vCPUs (AMD EPYC).", "rev-vdW-DF2 relaxation of a slab in our DFT code (80 atoms): 41 s on 16 vCPUs (AMD EPYC).", "rev-vdW-DF2 single point on a slab in our DFT code, with a search for lower electronic states, 3 runs (80 to 85 atoms): 29 to 1,671 s each on 16 vCPUs (AMD EPYC, Intel Xeon).", "r²SCAN+rVV10 single point on a slab in our DFT code, with a search for lower electronic states, 2 runs (80 to 85 atoms): 399 to 871 s each on 16 vCPUs (AMD EPYC, Intel Xeon).", "optB88-vdW single point on a slab in our DFT code, with a search for lower electronic states, 2 runs (80 to 85 atoms): 164 to 445 s each on 16 vCPUs (AMD EPYC, Intel Xeon).", "RPBE single point on a slab in our DFT code, with a search for lower electronic states, 2 runs (80 to 85 atoms): 51 to 629 s each on 16 vCPUs (AMD EPYC, Intel Xeon).", "searches for saddles and their ends with a learned potential, and not DFT (85 atoms): 20 s on one shared H100.", "rev-vdW-DF2 force constants of an adsorbate by finite differences in our DFT code (85 atoms): 826 s on 16 vCPUs (AMD EPYC)."]}